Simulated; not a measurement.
{"formula": "BiSbS3", "space_group": "Pnma", "property": "lattice thermal conductivity", "of": {"temperature_K": 600}, "method": {"name": "the phonons' Boltzmann equation with three-phonon, four-phonon and isotope scattering, and wave-like tunnelling between branches, on forces from r²SCAN+rVV10", "program": "The DFT code, phono3py 4.13 and FourPhonon 1.3, with our own scripts for the force constants", "known_error": "In our tests near 300 K, some in PBEsol, crystals that were too anharmonic for this method or had imaginary modes came out at 0.3 to 4 times the measured value."}, "notes": ["Bi and Sb are ordered here on sites with like surroundings, over which a real sample may mix them at random. The conductivity is the ordered model's. Scattering by disorder is left out, so the disordered alloy's may be several times lower, above all where it mixes unlike masses.", "Wavevectors q are in the reciprocal axes of the conventional cell.", "The vibrations are calculated without spin–orbit coupling, which can shift them with such heavy atoms.", "The remaining notes are on the crystal's structure and ground state.", "Without spin–orbit coupling, the gap in r²SCAN+rVV10 of a compound of Pb, Bi or Po can be far wider than the real one, as it is in PbTe and Bi₂Te₃.", "With spin–orbit coupling a gap in r²SCAN+rVV10 is usually too narrow, so it needn't be nearer the real one than the gap without."], "caution": "Some of these results are doubtful; see the notes after them.", "structure": {"cell": {"a": 11.317, "b": 3.932, "c": 11.14}, "sites": [["Bi", "4c", 0.0083, 0.25, 0.1695], ["Sb", "4c", 0.3481, 0.25, 0.9595], ["S", "4c", 0.0501, 0.25, 0.624], ["S", "4c", 0.2069, 0.25, 0.3097], ["S", "4c", 0.3775, 0.25, 0.56]], "relaxed_in": "r²SCAN+rVV10", "starting_structure": "a calculated one from the Materials Project"}, "values": {"conductivity_W_per_m_K": null}, "ground_state": {"method": "r²SCAN+rVV10", "program": "dft", "energy_above_hull_meV_per_atom": 2, "magnetic_order": "none"}, "notes_on_the_results": {"notes": ["The conductivity isn't settled, since at 600 K the calculated widths of its phonons are on average 14.5% of their frequencies, and we trust this perturbation theory only up to 8%. The fitted force constants give no imaginary phonon.", "Much of the heat would pass by tunnelling between modes, which this method overestimates in a crystal of weakly bound layers, chains or molecules. The solution itself came to 0.70 W/(m K), as a mean over directions. That and the figures below may be far off, and count as no values. In our tests, crystals that were too anharmonic mostly came out at 0.4 to 0.9 times their measured conductivities, but CuI at 4 times. The force constants were fitted to the forces in 70 randomly displaced supercells, with Born charges found by perturbation theory with r²SCAN.", "By direction, the solution came to 0.33 W/(m K) along a, 1.10 along b and 0.67 along c. The lowest isn't settled, since much of it is tunnelling between modes, which this method overestimates across weakly bound layers or chains.", "The heat capacity is 1.64 MJ/(m³ K). In displacements as large as classical thermal motion's, the cubic forces are 25% of the harmonic ones. The strongest bonds set that figure, which says little of a loosely held atom. Over all the modes, most of which carry little heat, the phonons' widths are on average 14.5% of their frequencies. Four-phonon collisions make 25% of the scattering of those that carry the heat.", "Half of the heat is carried by phonons below 34 cm⁻¹, and nine tenths below 124, in a spectrum that reaches 329. Half is carried by free paths of over 4.0 nm, in modes that hold 1.2% of the heat capacity. Half is carried by phonons that are faster than 1.7 km/s, and half by those that live longer than 2.5 ps. These medians follow whichever modes still carry the heat, so more scattering can raise them.", "By frequency, in steps of 20 cm⁻¹ from zero, the shares of the heat are 24, 31, 18, 8, 7, 2, 3, 2 and 2%, with 4% above 180. By branch, counted from the lowest at each wavevector, the first 6 carry 17, 16, 13, 7, 1 and 3%, and the other 54 together 43%.", "These are the 8 modes with the largest shares of the heat on this mesh of 325 wavevectors, each with its number of equivalent wavevectors, its frequency, speed and lifetime, and their joint share: branch 3 at q = (0, 1/13, 0), ×2, 25 cm⁻¹, 3.8 km/s, 8.3 ps, 3.2%; branch 4 at q = (1/5, 0, 1/5), ×4, 26 cm⁻¹, 2.9 km/s, 7.9 ps, 2.8%; branch 3 at q = (0, 0, 1/5), ×2, 21 cm⁻¹, 3.4 km/s, 8.8 ps, 2.5%; branch 1 at q = (0, 0, 1/5), ×2, 11 cm⁻¹, 1.9 km/s, 28 ps, 2.5%; branch 2 at q = (1/5, 0, 0), ×2, 11 cm⁻¹, 1.7 km/s, 35 ps, 2.4%; branch 3 at q = (1/5, 1/13, 0), ×4, 27 cm⁻¹, 3.4 km/s, 4.6 ps, 2.3%; branch 2 at q = (0, 0, 1/5), ×2, 14 cm⁻¹, 2.1 km/s, 18 ps, 2.0%; branch 2 at q = (0, 1/13, 0), ×2, 15 cm⁻¹, 2.2 km/s, 15 ps, 2.0%. The modes nearest Γ also stand for the longer waves that the mesh misses, so their shares, and those of the lowest frequencies, depend on the mesh. The four-phonon rates are sampled at random, so the lifetime and share of a mode that is scattered mostly that way can be far off.", "It would be 23% higher without four-phonon scattering, the same with one isotope of each element, and 1% lower by relaxation times, which treat every collision as resisting the flow. Tunnelling between modes gives 45% of it, or 0.32 W/(m K), which is left out of the shares of the heat above. Our own correction for the longest sound waves, which phono3py's mesh samples poorly, gives 7% of the conductivity. In grains of 100 nm, whose walls scatter every phonon, it is 0.66 W/(m K), or 94% as much. Of the heat in those grains, tunnelling aside, half is carried below 40 cm⁻¹ and nine tenths below 128, and the lowest three branches carry 41%. Tunnelling isn't calculated again for the mean values without four-phonon scattering, with one isotope of each element and in grains, but is held at 0.32 W/(m K).", "By the fitted force constants, the lowest optical mode at Γ is 22 cm⁻¹, moving the atoms mostly along b, with 50% of its kinetic energy on Sb, 34% on Bi and 15% on S; and the lowest mode of the waves that double the cell, at q = (1/2, 0, 0), is 16 cm⁻¹, moving the atoms mostly along b, with 41% of its kinetic energy on Bi, 41% on Sb and 18% on S. Under 40 cm⁻¹ the fit can be off by tens of cm⁻¹, and can hide a weak instability.", "At 600 K its phonons are strongly damped. Heat then also shifts their frequencies, which is left out, and can change the value by a third or more.", "A separate calculation of its harmonic spectrum, by frozen waves, found no imaginary mode at its own wavevectors."]}, "run_times": {"this_property": ["Drawing of randomly displaced supercells: 1 s on 4 vCPUs (AMD EPYC).", "r²SCAN+rVV10 single point, 74 runs: from 16 s (60 atoms, 2×2×2 k-mesh) to 69 s (100 atoms, 4 k-points) on 16 vCPUs, summing to 35 min.", "r²SCAN DFPT permittivity and Born charges with their ground state (20 atoms, 48 k-points, further k-points of its own for the field's response): 5.0 min on 4 vCPUs (Intel Xeon Platinum 8259CL).", "phono3py and FourPhonon, phonon Boltzmann transport with three-phonon scattering and randomly sampled four-phonon processes, after a fit of force constants to given forces (20 atoms, 325 three-phonon q-points): 5.4 min on 16 vCPUs (Intel Xeon).", "Together these used 11 vCPU-hours."]}}